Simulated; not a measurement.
{"formula": "Na4SeO5", "space_group": "P-1", "property": "elastic stiffness", "method": {"name": "r²SCAN, from the stresses under strains of about 1% with the atoms relaxed, at 0 K", "program": "dft", "known_error": "In our tests of r²SCAN on semiconductors and insulators without moments, the bulk modulus was typically 6% from the measured one (167 crystals), and the shear modulus 4%, mostly too high (57)."}, "notes": ["The constants are the independent ones, in Voigt's notation, with x along a and y in the plane of a and b.", "The first three moduli are a polycrystal's, as Hill's means of Reuss's and Voigt's bounds, and they give the sound speeds and the Debye temperature. The hydrostatic bulk modulus is a single crystal's, in the limit of zero pressure. The minimum conductivity is Cahill's estimate of what vibrations alone would carry in the same solid fully disordered, at high temperature, and isn't the crystal's.", "An elastically stable crystal can still have unstable vibrations.", "The remaining notes are on the crystal's structure and ground state.", "The gap in r²SCAN is typically 20 to 30% too narrow, by our tests."], "caution": "The crystal's structure or ground state is in some doubt; see the notes after the results.", "structure": {"cell": {"a": 5.561, "b": 9.82, "c": 9.828, "alpha": 113.35, "beta": 96.34, "gamma": 95.92}, "sites": [["Na", "1a", 0, 0, 0], ["Na", "1h", 0.5, 0.5, 0.5], ["Na", "2i", 0.0015, 0.3982, 0.6009], ["Na", "2i", 0.0064, 0.8083, 0.2002], ["Na", "2i", 0.2372, 0.5497, 0.9358], ["Na", "2i", 0.2482, 0.9422, 0.5432], ["Na", "2i", 0.2687, 0.3581, 0.1544], ["Na", "2i", 0.2791, 0.1643, 0.3622], ["Na", "2i", 0.4949, 0.9009, 0.0956], ["Se", "2i", 0.2139, 0.7797, 0.755], ["Se", "2i", 0.484, 0.2952, 0.7335], ["O", "2i", 0.0523, 0.3511, 0.3422], ["O", "2i", 0.1186, 0.9464, 0.7719], ["O", "2i", 0.1355, 0.7738, 0.9263], ["O", "2i", 0.208, 0.6088, 0.1907], ["O", "2i", 0.2097, 0.1906, 0.6035], ["O", "2i", 0.3257, 0.7288, 0.5839], ["O", "2i", 0.3825, 0.318, 0.8982], ["O", "2i", 0.4001, 0.8773, 0.3167], ["O", "2i", 0.412, 0.4539, 0.7081], ["O", "2i", 0.4773, 0.157, 0.1521]], "relaxed_in": "r²SCAN", "starting_structure": "a calculated one from the Materials Project"}, "values": {"bulk_modulus_GPa": 53.5, "shear_modulus_GPa": 36.5, "young_modulus_GPa": 89.2, "poisson_ratio": 0.22, "elastically_stable": true, "elastic_constants_GPa": {"C11": 114, "C12": 24.1, "C13": 18.7, "C22": 111, "C23": 31.7, "C33": 109, "C44": 36.6, "C55": 32.1, "C66": 34.6, "C14": -5.0, "C15": -5.7, "C16": -4.9, "C24": -0.7, "C25": -1.3, "C26": 8.7, "C34": 4.7, "C35": 4.0, "C36": -9.2, "C45": -5.6, "C46": 2.0, "C56": -3.9}, "density_g_per_cm3": 3.45, "hydrostatic_bulk_modulus_GPa": 53.4, "bulk_modulus_bounds_GPa": [53.4, 53.7], "shear_modulus_bounds_GPa": [35.0, 38.0], "universal_anisotropy_index": 0.42, "bulk_over_shear_modulus": 1.47, "young_moduli_along_x_y_z_GPa": [104, 94.0, 93.7], "linear_compressibilities_along_x_y_z_per_TPa": [6.63, 5.65, 6.45], "longitudinal_sound_speed_km_per_s": 5.44, "transverse_sound_speed_km_per_s": 3.25, "mean_sound_speed_km_per_s": 3.6, "debye_temperature_K": 467, "minimum_lattice_thermal_conductivity_W_per_m_K": 1.3}, "ground_state": {"method": "r²SCAN", "program": "dft", "energy_above_hull_meV_per_atom": 0, "magnetic_order": "none"}, "notes_on_the_results": {"notes": ["The remaining notes are on the crystal's structure and ground state.", "Learned potentials relaxed some other structures of this formula and put them higher, and DFT didn't calculate them, so one may still be lower."]}, "run_times": {"this_property": ["r²SCAN relaxation in a fixed cell for the elastic constants, 9 runs (40 atoms, 48 k-points): from 27 s to 77 s (both of those: 5 steps) on 16 vCPUs, summing to 6.8 min.", "r²SCAN relaxation in a fixed cell for the elastic constants, 4 runs (40 atoms, 48 k-points): from 4 s (4 steps) to 4 s (5 steps) on one H100 GPU, summing to 16 s.", "Together these used 1.8 vCPU-hours and 16 s of an H100."]}}